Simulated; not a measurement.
{"formula": "Y2Os2Ge2B", "space_group": "C2/m", "property": "Mössbauer parameters", "of": {"nucleus": "189Os"}, "method": {"name": "r²SCAN", "program": "dft", "known_error": "These runs use's own PAW data, which differ from the ground state's."}, "notes": ["The parameters are for atoms at rest. Velocities are for the γ ray of 36.2 keV. The coupling is eQVzz, for the ground level's tabulated quadrupole moment Q of +860 mb (Stone, IAEA, INDC(NDS)-0833, 2021).", "The isomer shift is against a source of ¹⁸⁹Ir, from the density at the nucleus by a straight line that is fitted to the measured shifts of 5 sites. So few sites, none of them in an alloy, make the known error itself unsure, and three of them are complex ions, which we calculated in salts of our own choice. We haven't compared this nucleus's calculated couplings with measured ones.", "Spin–orbit coupling is left out, which can move the gradients at and beside Os. In our tests it moved some heavy elements' by next to nothing, and Bi's in Bi₂Se₃ by over half.", "Where the asymmetry is near 1, the signs and Vzz's axis say little."], "values": {"sites": {"Os": {"isomer_shift_mm_per_s": -0.26, "quadrupole_coupling_mm_per_s": -6.44, "Vzz_1e21_V_per_m2": -9.05, "asymmetry": 0.86, "Vzz_axis": "towards a neighbouring B"}}}, "structure": {"cell": {"a": 10.987, "b": 4.217, "c": 6.946, "beta": 128.52}, "sites": [["Y", "4i", 0.4365, 0, 0.1685], ["Os", "4i", 0.2097, 0, 0.3133], ["Ge", "4i", 0.1555, 0, 0.6103], ["B", "2a", 0, 0, 0]], "relaxed_in": "r²SCAN", "starting_structure": "a guess, made by putting other elements into another crystal's structure, and relaxing or resizing it with learned potentials"}, "ground_state": {"method": "r²SCAN", "program": "dft", "energy_above_hull_meV_per_atom": 0, "magnetic_order": "none"}, "notes_on_the_results": {"notes": ["By Löwdin's projections in the DFT code, Os's d orbitals hold 7.11 electrons, and dxy + dx²−y² − (dxz + dyz)/2 − dz² is +0.04, with z along the axis of Vzz. These counts move charge from anions to cations, so they compare only between sites with like neighbours, and to about 0.03 electron. A positive imbalance makes Vzz more positive, but uneven p orbitals, which aren't counted, often outweigh it."]}, "run_times": {"this_property": ["r²SCAN single point with electric field gradients (7 atoms, 3,200 k-points): 29 s on 16 vCPUs (Intel Xeon).", "r²SCAN single point with electric field gradients on a coarser k-mesh as a check (7 atoms, 1,620 k-points): 74 s on 4 vCPUs (Intel Xeon).", "r²SCAN single point (7 atoms, 720 k-points): 8 s on 16 vCPUs (Intel Xeon).", "Together these used 15 vCPU-minutes."]}}